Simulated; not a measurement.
{"formula": "SrZrO3", "space_group": "Cmcm", "property": "dielectric response", "method": {"name": "r²SCAN perturbation theory, at 0 K", "program": "dft", "known_error": "In our tests against measurements, in r²SCAN, electronic permittivities under 5, in transition metals' compounds, were typically 10% off (4 crystals)."}, "notes": ["The indices and the reflectance, at normal incidence, hold well below the gap and above the vibrations, and the polarisability is by Clausius and Mossotti's relation. A single permittivity is a mean over directions, and the single index and the reflectance follow from the mean electronic permittivity. The principal indices are listed lowest first, and the birefringence is their spread.", "Tensors have x along a and y in the plane of a and b, and a Born tensor is that of the atom at its site's listed position, with a row for each direction of the field. An element's sites are numbered in the structure's order.", "The listed frequencies are harmonic, at Γ and transverse, with each degenerate set given once, and a negative one is imaginary. Stability away from Γ wasn't calculated.", "The remaining notes are on the crystal's structure and ground state.", "A real form can lie above another if it is made at high pressure or temperature. DFT can also misrank two forms, as r²SCAN puts rutile above anatase, and hcp Co above bcc.", "The gap in r²SCAN is typically 20 to 30% too narrow, by our tests."], "values": {"static_permittivity": null, "electronic_permittivity": 4.24, "ionic_permittivity": null, "refractive_index": 2.06, "principal_refractive_indices": [2.054, 2.056, 2.07], "birefringence": 0.016, "reflectance_below_the_gap": 0.12, "electronic_polarisability_Å3_per_formula_unit": 8.63, "static_permittivity_tensor": null, "electronic_permittivity_tensor": [[4.22, 0, 0], [0, 4.28, 0], [0, 0, 4.23]], "born_charges_e": [{"site": "Sr1", "mean": 2.5, "tensor": [[2.54, 0, 0], [0, 2.4, 0], [0, 0, 2.55]]}, {"site": "Sr2", "mean": 2.5, "tensor": [[2.27, 0, 0], [0, 2.78, 0], [0, 0, 2.44]]}, {"site": "Zr", "mean": 5.86, "tensor": [[5.86, -0.25, -0.29], [0.3, 5.88, -0.01], [0.38, -0.01, 5.84]]}, {"site": "O1", "mean": -2.79, "tensor": [[-1.85, 0, 0], [0, -4.65, -0.03], [0, -0.01, -1.86]]}, {"site": "O2", "mean": -2.78, "tensor": [[-4.54, 0, 0], [0, -1.93, -0.1], [0, -0.11, -1.88]]}, {"site": "O3", "mean": -2.78, "tensor": [[-1.86, -0.07, 0], [-0.01, -1.89, 0], [0, 0, -4.59]]}], "infrared_active_frequencies_cm-1": [74, 77, 87, 108, 113, 137, 143, 189, 192, 194, 213, 216, 225, 231, 244, 253, 258, 314, 318, 327, 367, 380, 459, 495, 499, 514, 518], "permittivity_that_each_adds": null, "other_optical_frequencies_cm-1": [-81, 92, 102, 115, 117, 122, 127, 131, 147, 157, 164, 206, 254, 282, 285, 296, 309, 317, 386, 398, 402, 436, 475, 486, 546, 553, 556, 733, 770, 799], "highest_polar_longitudinal_frequency_cm-1": 725}, "structure": {"cell": {"a": 8.176, "b": 8.267, "c": 8.24}, "sites": [["Sr", "4c", 0, 0.0062, 0.25], ["Sr", "4c", 0, 0.5115, 0.25], ["Zr", "8d", 0.25, 0.25, 0], ["O", "8e", 0.2091, 0, 0], ["O", "8f", 0, 0.2879, 0.0446], ["O", "8g", 0.2033, 0.7453, 0.25]], "relaxed_in": "r²SCAN", "starting_structure": "a calculated one from the Materials Project"}, "ground_state": {"method": "r²SCAN", "program": "dft", "energy_above_hull_meV_per_atom": 7, "magnetic_order": "none"}, "notes_on_the_results": {"notes": ["The static permittivity is too unsure to count as a result. A vibration at Γ is imaginary, at 81i cm⁻¹, so in r²SCAN the crystal would distort, unless zero-point motion or heat holds it. The ions' response holds only at a minimum. Moving the atoms along the vibration at 81i cm⁻¹ would lower the space group to P2_1/m. As calculated, the static permittivity would be 51.9 along a, 47.6 along b and 43.6 along c, with a mean of 47.7.", "The lowest optical vibration's kinetic energy is 78% O and 22% Sr, and the highest one's 100% O.", "By site, the lowest vibration's kinetic energy is 40% O1, 38% O3 and 16% Sr2.", "The structure's symmetry forbids piezoelectricity.", "The remaining notes are on the crystal's structure and ground state.", "The crystal lies 7 meV per atom above another structure of this formula, a measured one (COD 1528398) in space group Pnma."]}, "run_times": {"this_property": ["r²SCAN DFPT Γ-point phonons, permittivity and Born charges with their ground state (20 atoms, 32 k-points, 144-point k-mesh for the field's response in a reduced basis): 3.3 min on 16 vCPUs (AMD EPYC)."]}}